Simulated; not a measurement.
{"formula": "Rh2S3", "space_group": "Pbcn", "property": "orbital make-up of the electronic states", "method": {"name": "r²SCAN, with Löwdin's projections of the states", "program": "our DFT code", "known_error": "In our tests on 61 crystals, our DFT code and VASP agreed within 0.05 eV on a centre and 1 point on a share nine times in ten, but another choice of orbitals often changes a share by 10 to 60% of itself, and typically moves a centre by 0.1 eV, or by 0.3 for an early metal's d and 0.7 for a metal's p."}, "notes": ["Our DFT code projects the states on free atoms' orbitals, made orthogonal by Löwdin's method, and our own script averages over energy, so counts and shares are approximate.", "A shell's centre is the mean energy of the middle 80% of its filled states, over all its element's atoms, and its marks are the means around their 10% and 90% points. Its count includes its share of the bonds, so a formally empty shell has one too.", "Energies are from the valence-band top, and states are counted down to −12 eV, or −17 for S 3p. A shell may have gaps between its marks, so its centre is a mean and needn't be a level. Weight in a distant band can pull a mark far out, and the centre too.", "The shares of the highest filled and the lowest empty state are means over any states that are degenerate with them. Those within 0.3 eV can differ, since a flatter band nearby can outweigh that state.", "The rest of the states lies in shells that aren't named, such as most elements' outer s, or in no orbital, as between the atoms. Most metals' empty p shells aren't projected on, so their neighbours' counts and shares take in part of that weight."], "caution": "The crystal's structure or ground state is in some doubt; see the notes after the results.", "values": {"filled_shells": {"Rh 4d": {"electrons_per_atom": 7.8, "centre_eV": -3.08, "lower_mark_eV": -6.0, "upper_mark_eV": -1.2}, "S 3p": {"electrons_per_atom": 4.4, "centre_eV": -4.31, "lower_mark_eV": -6.8, "upper_mark_eV": -1.1}}, "shares_within_0.3_eV_of_the_valence_band_top_percent": {"S 3p": 60, "Rh 4d": 36, "the rest": 4}, "shares_within_0.3_eV_of_the_conduction_band_bottom_percent": {"Rh 4d": 59, "S 3p": 28, "the rest": 14}, "shares_of_the_highest_filled_state_percent": {"S 3p": 68, "Rh 4d": 29, "the rest": 3}, "shares_of_the_lowest_empty_state_percent": {"Rh 4d": 70, "S 3p": 9, "the rest": 21}}, "structure": {"cell": {"a": 8.513, "b": 6.005, "c": 6.163}, "sites": [["Rh", "8d", 0.1064, 0.2487, 0.0327], ["S", "4c", 0, 0.548, 0.25], ["S", "8d", 0.1515, 0.1092, 0.3935]], "relaxed_in": "r²SCAN", "starting_structure": "a measured one from the Crystallography Open Database"}, "ground_state": {"method": "r²SCAN", "program": "our DFT code", "energy_above_hull_meV_per_atom": 0, "magnetic_order": "none"}, "notes_on_the_results": {"notes": ["The remaining notes are on the crystal's structure and ground state.", "In r²SCAN, a gap as narrow as this crystal's is often half the real one, or less."]}, "run_times": {"this_property": ["Our DFT code, r²SCAN single point with density of states (20 atoms, 100 k-points, 567-point k-mesh for the density of states): 20 s on 16 vCPUs (AMD EPYC)."]}}